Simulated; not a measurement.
{"property": "formation energy and charge levels of a defect in a 2D semiconductor or insulator", "host": "monolayer MoSe₂ (2H)", "formula": "MoSe2", "defect": "Ru on a site of Mo beside a vacancy on a site of Se", "symbol": "Ru_Mo–v_Se", "series": ["Atoms on a site of Mo, beside a vacancy on a site of Se, in monolayer MoSe₂, with what is put in changing", "Monolayers with Ru on the site of a cation beside a vacancy on the site of an anion, with the host changing"], "method": "Plane-wave PAW DFT in our DFT code, on a free-standing monolayer that repeats only in its plane, with no symmetry and no vibrations. r²SCAN+rVV10 made 69 rough relaxations in a cell of 48 sites at one k-point, from different sites, remade bonds, random moves and net spins, and from the lowest neutral shapes among 120 relaxations in a learned potential. The search had no starts from the learned potential PET-MAD. In 3,051 other cases its starts gave a neutral form over 0.1 eV (4% of a typical gap) below the other first starts' in 1.0%, and such a form of another defect in 2.4%. That test covered only neutral states. r²SCAN+rVV10 relaxed the lowest few at each charge in the main cell of 108 sites at Γ, and HSE06, which has no dispersion here, relaxed the lowest few of those, and each charge's shape at the next. r²SCAN+rVV10 also tried HSE06's lowest. rev-vdW-DF2 relaxed only r²SCAN+rVV10's lowest, or failing that HSE06's. Each of these three functionals has its own lattice, which is held. Forces were brought under 0.025 eV/Å. The charges from −2 to +2 were tried. The screened hybrid is a single point on HSE06's structure. It is r²SCAN with a share of exact exchange that follows the sheet's calculated screening, from 6% at short range to 100% at long range. Spin–orbit coupling is only in the values that name it, which are single points with any moment along the normal. Each listed charge's lowest state in the main cell was tested by our DFT code's search for lower electronic states. A charged cell is corrected to a lone defect by our own form of the dielectric-slab correction (after Komsa and others, Phys. Rev. X 4, 031044), with r²SCAN+rVV10's static polarisabilities and the far atoms' potentials.", "lab_check_and_known_error": "This kind missed its lab check for levels, sites and ionisation energies, and passed it for the type of doping. The levels were measured by tunnelling in Mo and W dichalcogenides on substrates, while these sheets are free, and are themselves uncertain by 0.1 to 0.35 eV. With spin–orbit shifts added, HSE06's one-electron levels missed 21 measured depths by 0.30 eV on average (14% of the gap, against a mark of 10%), mostly by being shallower, and ordered 87% of clearly different pairs rightly. Its charge transition levels missed 12 by 0.29 eV (15%), the screened hybrid's by 0.27 (14%), and both ordered only 55% rightly. HSE06 had the measured type of doping in 24 of 26 cases, and the site, shape or spin in 10 of 14, some of them measured on thicker crystals, and two hosts' ionisation energies missed by 3% on average. Before doubtful measurements were set aside those were 25 of 29, 10 of 15 and, for three hosts, 6%. No formation energy was checked against a measurement. In r²SCAN+rVV10, and mostly in Mo and W dichalcogenides, a cell about twice as large moved formation energies and levels by 0.02 eV on average (under 1% of the mean energy or gap), though a shallow carrier's can move by 0.2. In that functional VASP repeated 49 formation energies to 0.02 eV on average (0.7% of their mean size), and 99 levels to under 0.01 eV (0.3% of the gap). In 59 cases from across this kind, a search with three times the starts found an HSE06 state that was over 0.1 eV lower (4% of a typical gap) at 10 of 195 charges, by up to 0.85 eV, though at none in a Mo or W dichalcogenide.", "definitions": "A defect counts as named while its guests stay near their sites and no other atom leaves its own by most of a bond. Other defects of the same atoms, such as swaps, weren't searched in full. Charge transition levels are thermodynamic, between the lowest shapes and spins found at each charge, and include the weakly screened energy of charging a sheet in vacuum. Of the band gaps, only the screened hybrid's and G₀W₀'s have that energy too, so a level just beyond another method's edge (a negative depth) can be inside a free sheet's gap. The screened hybrid's depths can be a few tenths of an eV too large, as its gap is mostly wider than G₀W₀'s and lacks spin–orbit coupling. A substrate or a dielectric would narrow the gap, and make donors and acceptors shallower. A carrier spreads over the cell if its mean weight on the outer half of the atoms is over 60% of that on all. A charge that is only such a carrier isn't counted, and a method that doesn't hold a charge has no value for its levels. A defect that is positive at mid-gap acts as a donor, and one that is negative as an acceptor, while a neutral one may still be a deep trap. There two charges are given where a level lies within 0.1 eV, and a neutral defect's spread carrier counts as given up. The screening length is 2π times the in-plane polarisability. One-electron levels are Kohn–Sham eigenvalues above that method's valence band, aligned by the far atoms with no charge correction. They're among the ten bands on either side of the last filled one, less those that spread over the cell. Without spin or spin–orbit coupling each holds two electrons. HSE06's solid reservoirs have r²SCAN+rVV10's cells, which are scaled to its own minimum unless they hold layers, chains or molecules. In a limit that is rich in one of the host's elements, the monolayer sets the other's, and no further compound is considered. A method in which the monolayer is unstable against its elements has no such limits. Heights count from the bent sheet, and nearest atoms are in Å from the defect's middle, with z along the normal. Moments are Hirshfeld's. A small v is a vacancy.", "notes": ["HSE06 suits metals poorly, so its formation energies that rest on metallic Ru are less sure, though the levels don't rest on that. In HSE06, r²SCAN+rVV10 and rev-vdW-DF2 that metal has a cohesion of about 5.3, 6.7 and 7.2 eV an atom.", "Ru_Mo–v_Se(0) has opposed moments in HSE06, which favours them, so it may be a broken-symmetry stand-in for the true spin state. Its largest moment is 0.8 μB there, and 0.6 in r²SCAN+rVV10.", "Ru_Mo–v_Se(-1) has opposed moments in HSE06, which favours them, so it may be a broken-symmetry stand-in for the true spin state. Its largest moment is 0.8 μB there, and 0.7 in r²SCAN+rVV10.", "In HSE06 the level to the charge +2 lies well inside the valence band, and isn't listed.", "In r²SCAN+rVV10 the level to the charge -2 lies well inside the conduction band, and isn't listed."], "host_values": {"lattice_constants_Å": {"HSE06": [3.281], "r²SCAN+rVV10": [3.304], "rev-vdW-DF2": [3.304]}, "bonds_in_HSE06_Å": {"Mo–Se": [2.51]}, "band_gap_eV": {"HSE06": 1.98, "screened hybrid": 2.44, "r²SCAN+rVV10": 1.57, "rev-vdW-DF2": 1.49, "r²SCAN+rVV10 with spin–orbit coupling": 1.46, "G₀W₀ from r²SCAN, on HSE06's structure": 2.18}, "valence_band_from_the_vacuum_eV": {"HSE06": -5.72, "screened hybrid": -5.99, "r²SCAN+rVV10": -5.58, "rev-vdW-DF2": -5.53, "r²SCAN+rVV10 with spin–orbit coupling": -5.48}, "static_screening_length_in_r²SCAN+rVV10_Å": 49.5, "carriers_trapped_by_the_perfect_sheet": {"about": "In the same cells and methods, the sheet with no defect was searched for a pair of holes or of electrons that traps itself, from joined atoms and broken bonds, and in HSE06 for a single carrier, from a few distortions. A positive depth means that they are lower trapped than in the band, and a negative one that the state is metastable. No barrier to trapping was calculated, and none of this was checked against a measurement.", "states": [{"carriers": "an electron", "structure_in_HSE06": "No bond is made or broken. The largest moment is 0.53 μB, on Mo.", "transition": "(0/-1)", "below_the_conduction_band_eV": {"HSE06": -0.29, "screened hybrid": -0.07}}]}, "formation_energy_eV_per_formula_unit": {"HSE06": -2.31, "r²SCAN+rVV10": -2.05, "rev-vdW-DF2": -1.85}}, "formation_energy_when_neutral_eV": {"from hcp Ru, bcc Mo and solid Se (P3_121)": {"HSE06": 3.59, "r²SCAN+rVV10": 3.89, "rev-vdW-DF2": 3.72}, "on the two limits": "They are lower bounds, since a guest's own compounds with the host's elements may form first, which can raise them by several eV.", "Mo-rich, with Ru from hcp Ru": {"HSE06": 2.44, "r²SCAN+rVV10": 2.87, "rev-vdW-DF2": 2.79}, "Se-rich, with Ru from hcp Ru": {"HSE06": 1.28, "r²SCAN+rVV10": 1.85, "rev-vdW-DF2": 1.87}}, "energy_to_part_it_into_its_two_neutral_defects_eV": {"HSE06": 1.37, "r²SCAN+rVV10": 1.31, "rev-vdW-DF2": 1.2}, "charge_with_the_Fermi_level_at_mid_gap": {"HSE06": "0", "screened hybrid": "0", "r²SCAN+rVV10": "0", "rev-vdW-DF2": "0"}, "charges_stable_within_the_gap": {"HSE06": [1, 0, -1], "screened hybrid": [1, 0, -1]}, "charge_transition_levels": [{"transition": "(+1/0)", "from_the_vacuum_eV": {"HSE06": -5.49, "screened hybrid": -5.42, "r²SCAN+rVV10": -5.41, "rev-vdW-DF2": -5.41, "r²SCAN+rVV10 with spin–orbit coupling": -5.4}, "above_the_valence_band_eV": {"HSE06": 0.23, "screened hybrid": 0.56, "r²SCAN+rVV10": 0.17, "rev-vdW-DF2": 0.12, "r²SCAN+rVV10 with spin–orbit coupling": 0.08}, "below_the_conduction_band_eV": {"HSE06": 1.74, "screened hybrid": 1.87, "r²SCAN+rVV10": 1.4, "rev-vdW-DF2": 1.37, "r²SCAN+rVV10 with spin–orbit coupling": 1.38}}, {"transition": "(0/-1)", "from_the_vacuum_eV": {"HSE06": -4.13, "screened hybrid": -4.12, "r²SCAN+rVV10": -4.16, "rev-vdW-DF2": -4.14, "r²SCAN+rVV10 with spin–orbit coupling": -4.16}, "above_the_valence_band_eV": {"HSE06": 1.59, "screened hybrid": 1.87, "r²SCAN+rVV10": 1.42, "rev-vdW-DF2": 1.39, "r²SCAN+rVV10 with spin–orbit coupling": 1.32}, "below_the_conduction_band_eV": {"HSE06": 0.39, "screened hybrid": 0.57, "r²SCAN+rVV10": 0.15, "rev-vdW-DF2": 0.1, "r²SCAN+rVV10 with spin–orbit coupling": 0.14}}], "agreement_of_the_methods": "HSE06, r²SCAN+rVV10 and rev-vdW-DF2 agree on the sign of the formation energy from the elements, and span 0.30 eV, or 8% of the largest. HSE06, screened hybrid, r²SCAN+rVV10 and rev-vdW-DF2 agree on its charge at mid-gap. From the vacuum, the 4 functionals' (+1/0) levels span 0.08 eV, or 4% of HSE06's gap. From the vacuum, the 4 functionals' (0/-1) levels span 0.04 eV, or 2% of HSE06's gap.", "states": [{"charge": 1, "method": "HSE06", "net_spin_μB": 1, "structure": "One Ru lies 0.14 Å along the normal and 0.05 Å sideways from a site of Mo, with 5 Se at 2.43 (×3) and 2.47 (×2) Å and 6 Mo at 3.21 (×2), 3.25 (×2) and 3.29 (×2) Å. A site of Se is empty, and around it Mo–Mo is 3.15 Å, against 3.28 Å in the perfect sheet. The two sites are 2.51 Å apart.", "largest_moments_μB": ["Mo 0.43", "Mo 0.40", "Ru 0.11"], "Bader_charges_e": ["Ru +0.15"], "one_electron_levels_in_the_gap_eV": {"HSE06": ["1.02: up, empty, 60% on Mo, 30% on Se, 10% on Ru", "1.72: up, empty, 62% on Mo, 22% on Se, 16% on Ru", "1.00: down, empty, 63% on Mo, 25% on Se, 13% on Ru", "1.54: down, empty, 53% on Mo, 33% on Se, 13% on Ru", "1.77: down, empty, 66% on Mo, 21% on Se, 14% on Ru"], "r²SCAN+rVV10 with spin–orbit coupling": ["0.51: empty", "0.62: empty", "0.98: empty", "1.20: empty", "1.26: empty", "1.40 (×2): empty", "1.43: empty"]}, "charge_correction_eV": 0.71, "nearest_atoms": ["Ru 0.00 -0.97 -0.21", "Se 1.55 -1.76 1.53", "Se -1.55 -1.76 1.53", "Se 0.00 0.93 -1.73", "Se -1.66 -1.88 -1.75", "Se 1.66 -1.88 -1.74", "Mo -1.58 1.91 -0.11", "Mo 1.58 1.92 -0.11", "Se 3.18 0.98 1.59", "Se -3.18 0.98 1.59", "Se -1.59 3.74 1.60", "Se 1.59 3.74 1.60", "Mo -1.63 -3.73 -0.06", "Mo 1.63 -3.73 -0.06", "Mo -3.25 -0.91 -0.06", "Mo 3.25 -0.91 -0.06"]}, {"charge": 0, "method": "HSE06", "net_spin_μB": 0, "structure": "One Ru lies 0.15 Å along the normal and 0.09 Å sideways from a site of Mo, with 5 Se at 2.43 (×3) and 2.46 (×2) Å and 6 Mo at 3.18 (×2), 3.27 (×2) and 3.34 (×2) Å. A site of Se is empty, and around it Mo–Mo is 3.16 Å, against 3.28 Å in the perfect sheet. The two sites are 2.51 Å apart.", "largest_moments_μB": ["Mo -0.75", "Mo 0.74"], "Bader_charges_e": ["Ru +0.17"], "one_electron_levels_in_the_gap_eV": {"HSE06": ["0.14: up, filled, 57% on Mo, 31% on Se, 12% on Ru", "1.68: up, empty, 54% on Mo, 31% on Se, 15% on Ru", "1.86: up, empty, 69% on Mo, 20% on Se, 11% on Ru", "0.14: down, filled, 57% on Mo, 31% on Se, 12% on Ru", "1.68: down, empty, 54% on Mo, 31% on Se, 15% on Ru", "1.86: down, empty, 69% on Mo, 20% on Se, 11% on Ru"], "r²SCAN+rVV10 with spin–orbit coupling": ["0.26 (×2): filled", "1.14 (×2): empty", "1.35 (×2): empty"]}, "nearest_atoms": ["Ru 0.00 -0.99 -0.23", "Se 1.56 -1.74 1.52", "Se -1.56 -1.74 1.52", "Se 1.68 -1.87 -1.75", "Se -1.68 -1.87 -1.75", "Se 0.00 0.93 -1.74", "Mo 1.58 1.95 -0.14", "Mo -1.58 1.95 -0.14", "Se -3.18 1.00 1.57", "Se 3.18 1.00 1.57", "Mo 1.64 -3.72 -0.06", "Mo -1.64 -3.72 -0.06", "Se -1.58 3.76 1.60", "Se 1.58 3.76 1.60", "Mo -3.27 -0.90 -0.06", "Mo 3.27 -0.90 -0.06"], "next_states_found": [{"higher_by_eV": {"HSE06": 0.12}, "net_spin_μB": 0, "structure": "One Ru lies 0.17 Å along the normal and 0.09 Å sideways from a site of Mo, with 5 Se at 2.42 (×2), 2.44 and 2.46 (×2) Å and 6 Mo at 3.18 (×2), 3.27 (×2) and 3.31 (×2) Å. A site of Se is empty, and around it Mo–Mo is 3.02 Å, against 3.28 Å in the perfect sheet. The two sites are 2.51 Å apart."}, {"higher_by_eV": {"HSE06": 0.14}, "net_spin_μB": 2, "structure": "One Ru lies 0.14 Å along the normal and 0.07 Å sideways from a site of Mo, with 5 Se at 2.43 (×3) and 2.47 (×2) Å and 6 Mo at 3.19 (×2), 3.28 (×2) and 3.33 (×2) Å. A site of Se is empty, and around it Mo–Mo is 3.27 Å, against 3.28 Å in the perfect sheet. The two sites are 2.51 Å apart."}]}, {"charge": -1, "method": "HSE06", "net_spin_μB": 1, "structure": "One Ru lies 0.15 Å along the normal and 0.23 Å sideways from a site of Mo, with 5 Se at 2.40, 2.42, 2.46 (×2) and 2.50 Å and 6 Mo at 3.08, 3.12, 3.19, 3.30, 3.48 and 3.54 Å. A site of Se is empty, and around it Mo–Mo is 3.23 Å, against 3.28 Å in the perfect sheet. The two sites are 2.51 Å apart.", "largest_moments_μB": ["Mo 0.80", "Mo -0.52", "Mo 0.40", "Ru 0.29", "Se 0.06", "Mo -0.06"], "Bader_charges_e": ["Ru +0.19"], "one_electron_levels_in_the_gap_eV": {"HSE06": ["0.27: up, filled, 57% on Mo, 30% on Se, 13% on Ru", "0.84: up, filled, 51% on Mo, 34% on Se, 15% on Ru", "0.08: down, filled, 59% on Mo, 28% on Se, 13% on Ru", "0.38: down, filled, 58% on Mo, 29% on Se, 13% on Ru", "1.95: down, empty, 68% on Mo, 24% on Se, 7% on Ru"], "r²SCAN+rVV10 with spin–orbit coupling": ["0.41: filled", "0.64: filled", "0.87: filled", "1.42: empty"]}, "charge_correction_eV": 0.72, "nearest_atoms": ["Ru -0.09 -1.02 -0.23", "Se 1.64 -1.62 1.48", "Se -1.67 -1.89 -1.80", "Se -1.55 -1.76 1.55", "Se 0.10 0.92 -1.71", "Se 1.73 -1.77 -1.71", "Mo -1.50 1.96 -0.14", "Mo 1.73 1.94 -0.15", "Mo -1.59 -3.70 -0.06", "Mo -3.20 -0.91 -0.08", "Se -1.49 3.77 1.60", "Se 1.69 3.76 1.59", "Se -3.09 1.01 1.56", "Mo 1.71 -3.65 -0.05", "Se 3.31 1.04 1.59", "Mo 3.44 -0.82 -0.08"], "next_states_found": [{"higher_by_eV": {"HSE06": 0.04}, "net_spin_μB": 1, "structure": "One Ru lies 0.16 Å along the normal and 0.13 Å sideways from a site of Mo, with 5 Se at 2.42 (×2) and 2.46 (×3) Å and 6 Mo at 3.15 (×2), 3.30 (×2) and 3.35 (×2) Å. A site of Se is empty, and around it Mo–Mo is 3.14 Å, against 3.28 Å in the perfect sheet. The two sites are 2.51 Å apart."}, {"higher_by_eV": {"HSE06": 0.39}, "net_spin_μB": 3, "structure": "One Ru lies 0.16 Å along the normal and 0.26 Å sideways from a site of Mo, with 5 Se at 2.41 (×2), 2.44, 2.46 and 2.51 Å and 5 Mo at 3.05, 3.14 (×2), 3.37 and 3.49 Å. A site of Se is empty, and around it Mo–Mo is 3.39 Å, against 3.28 Å in the perfect sheet. The two sites are 2.51 Å apart."}]}], "lowest_neutral_shapes_of_the_search": [{"method": "r²SCAN+rVV10, roughly, in the small cell", "above_the_lowest_eV": 0.0, "net_spin_μB": 0, "structure": "One Ru lies 0.14 Å along the normal and 0.10 Å sideways from a site of Mo, with 5 Se at 2.44 (×3) and 2.48 (×2) Å and 6 Mo at 3.21 (×2), 3.29 (×2) and 3.37 (×2) Å. A site of Se is empty, and around it Mo–Mo is 3.16 Å, against 3.30 Å in the perfect sheet. The two sites are 2.52 Å apart."}, {"method": "r²SCAN+rVV10, roughly, in the small cell", "above_the_lowest_eV": 1.63, "net_spin_μB": 0, "structure": "One Se lies 1.43 Å from the sheet's middle plane, in a hollow, with 1 Ru at 2.46 Å, 2 Mo at 2.66 Å and 1 Se at 2.79 Å. One Ru lies 0.22 Å along the normal and 0.46 Å sideways from a site of Mo, with 5 Se at 2.37, 2.40, 2.46 and 2.48 (×2) Å and 4 Mo at 2.96 (×2), 3.22 and 3.24 Å. A site of Se is empty, and around it Mo–Mo is 3.43 Å, against 3.30 Å in the perfect sheet. A site of Se is empty, and around it Mo–Mo is 3.42 Å, against 3.30 Å in the perfect sheet."}, {"method": "r²SCAN+rVV10, roughly, in the small cell", "above_the_lowest_eV": 2.19, "net_spin_μB": 0, "structure": "One Ru lies 0.20 Å along the normal and 0.74 Å sideways from a site of Mo, with 4 Mo at 2.41, 2.88, 3.23 and 3.51 Å and 4 Se at 2.43 (×3) and 2.58 Å. From it, that site's other neighbours are 1 Se at 3.51 Å. A site of Se is empty, and around it Mo–Mo is 3.35 Å, against 3.30 Å in the perfect sheet. The two sites are 2.52 Å apart. Of the host's atoms, these have drawn together: Se–Se from 3.30 to 2.55 Å. Of the host's atoms, these have drawn apart: Mo–Se from 2.53 to 3.11 Å."}], "run_times": ["r²SCAN+rVV10 single point in our DFT code (48 atoms): 16 s on 4 vCPUs (AMD EPYC).", "r²SCAN+rVV10 rough relaxations of the search, up to eight in turn, in our DFT code, 16 runs (47 atoms): 83 to 1,769 s each on 4 vCPUs (AMD EPYC 9755).", "relaxations with a learned potential, and not DFT (47 atoms): 3 s on one shared H100.", "r²SCAN+rVV10 single point in our DFT code, 6 runs (107 to 108 atoms): 37 to 280 s each on 16 vCPUs (AMD EPYC, AMD EPYC 9755, Intel Xeon Platinum 8375C).", "r²SCAN+rVV10 relaxation in our DFT code, 10 runs (107 atoms): 115 to 359 s each on 16 vCPUs (AMD EPYC 9755, Intel Xeon 6975P-C).", "HSE06 single point in our DFT code (108 atoms): 18 s on one H200.", "HSE06 relaxation in our DFT code, 9 runs (107 atoms): 13 to 28 s each on one H100.", "HSE06 search for a lower electronic state in our DFT code, 4 runs (107 atoms): 43 to 69 s each on one H100.", "r²SCAN+rVV10 search for a lower electronic state in our DFT code, 4 runs (107 atoms): 450 to 897 s each on 16 vCPUs (Intel Xeon 6975P-C, Intel Xeon Platinum 8375C).", "screened hybrid single point in our DFT code (108 atoms): 23 s on one H200.", "screened hybrid single point with a search for a lower electronic state in our DFT code, 4 runs (107 atoms): 45 to 142 s each on one H100.", "rev-vdW-DF2 single point in our DFT code (108 atoms): 30 s on 16 vCPUs (AMD EPYC).", "rev-vdW-DF2 relaxation with a search for a lower electronic state in our DFT code, 4 runs (107 atoms): 105 to 376 s each on 16 vCPUs (AMD EPYC 9755).", "r²SCAN+rVV10 spin–orbit single point in our DFT code (108 atoms): 14 s on one H200.", "r²SCAN+rVV10 spin–orbit single point with a search for a lower electronic state in our DFT code, 4 runs (107 atoms): 20 to 57 s each on one H100."]}